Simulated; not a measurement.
{"formula": "As2Te3", "space_group": "C2/m", "property": "a dopant's or impurity's charge states, levels and formation energy", "of": {"defect": "Er on As's site", "site": ["As", "4i", 0.2951, 0, 0.8586]}, "series": ["Guests on As's site in As2Te3 (C2/m)", "Er on As's site in different crystals"], "results": {"r²SCAN+rVV10": {"method": {"name": "r²SCAN+rVV10 supercell at one k-point, searched from several starting structures in PBEsol, corrected for its size, and set against HSE06's band edges, with the 4f electrons of Er held in the core, as many as Er³⁺ has", "program": "VASP 6.6.1 for the supercells and the alignment of the band edges, and our DFT code for the host's permittivities, gap in HSE06 and competing phases, with our own scripts for the search, the relaxations and the size correction", "known_error": "As it's run here, against 16 measured levels of s and p elements on a site (12 in Si or Ge), this method was 0.09 eV off on average, or 7% of the gap (34% at worst), where guessing mid-gap is 31% off. That passed our mark. It gave no value for 2 more. For impurities of all sorts it missed our pass mark in Ge, since it lacked over a fifth of the levels and it often mistook the change from one guest to another: 29 levels were 24% of the gap off on average, and mostly too high. The tests of the method as it's run here weren't blind: the calculation, and our rules for which values count, were refined after results on those cases had been seen, though nothing was fitted to them. Any level at which the 4f shell of Er gains or loses an electron is missing, and so is any charge that needs one. Formation energies were checked only for 8 interstitial 3d metals in Si, and were 0.43 eV (16%) from measured ones on average, and mostly too low.", "formation_energies": "They are VASP's, and aren't shifted to our DFT code's, since no repeat in that code gave one. Only one of the host's elements is set by our DFT code's formation energy of the host. VASP's PAW files here are lighter, and on 247 binary compounds such files' formation energies differed from our DFT code's by 2% on average, but by up to 0.6 eV an ion in oxides."}, "values": {"stable_charges": null, "transition_levels": null, "formation_energy_with_fermi_level_at_valence_band_top_eV": null, "formation_energy_with_fermi_level_in_mid_gap_eV": null}}, "HSE06": {"method": {"name": "HSE06 supercell at one k-point, with the atoms relaxed from where r²SCAN+rVV10 left them after a search in PBEsol, and corrected for its size, with the 4f electrons of Er held in the core, as many as Er³⁺ has", "program": "Our DFT code, after the semilocal runs in VASP 6.6.1, with our own scripts for the search, the relaxations and the size correction", "known_error": "As it's run here, against 18 measured levels of s and p elements on a site (13 in Si or Ge), this method was 0.08 eV off on average, or 9% of the gap (36% at worst), and mostly too high, where guessing mid-gap is 32% off. That passed our mark. For impurities of all sorts it missed our pass mark in Ge, since it lacked over a fifth of the levels and it often mistook the change from one guest to another: 30 levels were 24% of the gap off on average, and mostly too high. The tests of the method as it's run here weren't blind: the calculation, and our rules for which values count, were refined after results on those cases had been seen, though nothing was fitted to them. Any level at which the 4f shell of Er gains or loses an electron is missing, and so is any charge that needs one."}, "values": {"stable_charges": null, "transition_levels": null}}, "DD-RSH-CAM": {"method": {"name": "DD-RSH-CAM supercell at one k-point, with the atoms relaxed from where r²SCAN+rVV10 left them after a search in PBEsol, and corrected for its size, with the 4f electrons of Er held in the core, as many as Er³⁺ has", "program": "Our DFT code, after the semilocal runs in VASP 6.6.1, with our own scripts for the search, the relaxations and the size correction", "known_error": "As it's run here, against 16 measured levels of s and p elements on a site (13 in Si or Ge), this method was 0.10 eV off on average, or 10% of the gap (42% at worst), and mostly too high, where guessing mid-gap is 31% off. That passed our mark. It gave no value for 2 more. For impurities of all sorts it missed our pass mark in Ge, since it lacked over a fifth of the levels and it often mistook the change from one guest to another: 30 levels were 23% of the gap off on average, and mostly too high. The tests of the method as it's run here weren't blind: the calculation, and our rules for which values count, were refined after results on those cases had been seen, though nothing was fitted to them. Any level at which the 4f shell of Er gains or loses an electron is missing, and so is any charge that needs one."}, "values": {"stable_charges": null, "transition_levels": null}}}, "explaining_quantities": {"about": "These are for the first supercell, and the charges that came out stable, except those whose energy is only an estimate. Each functional relaxes from the last one's structure, and stops once it's predicted to gain under 8 meV more (16 in r²SCAN, after its first step), so distances may be a few hundredths of an Å off its own minimum, or still the last one's. One k-point can split bonds that should be equal, by as much as 6% for a soft centre in a narrow gap, and so a splitting of that size doesn't show a real distortion. A guest's move off its site may be false too. Orbitals are Kohn–Sham ones at the supercell's one k-point, which misses the band edges, and count from that functional's own valence-band top with no correction for the cell's charge, so they aren't transition levels. The nearest atoms needn't all be bonded.", "host_band_edges_on_r²SCAN+rVV10's_structure_with_the_mean_potentials_aligned": {"r²SCAN+rVV10": {"valence_band_top_eV": 0.0, "conduction_band_bottom_eV": 0.52}, "HSE06": {"valence_band_top_eV": -0.15, "conduction_band_bottom_eV": 0.61}}, "r²SCAN+rVV10": {"moments_and_shares": "within VASP's atomic spheres", "nearest_atoms_of_the_replaced_atom_Å": {"Te": [2.73, 2.83, 2.83, 2.92, 2.92, 3.0]}, "by_charge": {"0": {"is_settled": false, "nearest_atoms_Å": {"Te": [3.02, 3.02, 3.02, 3.02, 3.03]}, "guest_off_its_site_Å": 0.13, "largest_move_of_a_host_atom_Å": 0.37, "the_cell's_moment_μB": 0, "highest_filled_orbital": {"eV": -0.16, "percent_on_the_guest": 1}, "lowest_empty_orbital": {"eV": 0.66, "percent_on_the_guest": 2}}}}, "HSE06": {"moments_and_shares": "Hirshfeld's and Voronoi's, in our DFT code", "nearest_atoms_of_the_replaced_atom_Å": {"Te": [2.7, 2.82, 2.82, 2.91, 2.92]}, "by_charge": {"0": {"is_settled": false, "nearest_atoms_Å": {"Te": [3.01, 3.03, 3.03, 3.03, 3.03]}, "guest_off_its_site_Å": 0.15, "largest_move_of_a_host_atom_Å": 0.43, "the_cell's_moment_μB": 0, "highest_filled_orbital": {"eV": -0.19, "percent_on_the_guest": 1}, "lowest_empty_orbital": {"eV": 0.93, "percent_on_the_guest": 1}}}}, "DD-RSH-CAM": {"moments_and_shares": "Hirshfeld's and Voronoi's, in our DFT code", "nearest_atoms_of_the_replaced_atom_Å": {"Te": [2.72, 2.82, 2.82, 2.93, 2.93]}, "by_charge": {"0": {"is_settled": false, "nearest_atoms_Å": {"Te": [3.0, 3.02, 3.04, 3.04, 3.05, 3.05]}, "guest_off_its_site_Å": 0.15, "largest_move_of_a_host_atom_Å": 0.44, "the_cell's_moment_μB": 0, "highest_filled_orbital": {"eV": -0.18, "percent_on_the_guest": 1}, "lowest_empty_orbital": {"eV": 0.81, "percent_on_the_guest": 1}}}}}, "structure": {"host": {"relaxed_in": "r²SCAN+rVV10", "relaxed_by": "our DFT code", "cell": {"a": 14.613, "b": 4.022, "c": 9.989, "beta": 94.73}, "sites": [["As", "4i", 0.1175, 0, 0.4386], ["As", "4i", 0.2951, 0, 0.8586], ["Te", "4i", 0.1283, 0, 0.9679], ["Te", "4i", 0.2785, 0, 0.3361], ["Te", "4i", 0.4653, 0, 0.7121]], "starting_structure": "a measured one from the Crystallography Open Database"}, "defect_in_r²SCAN+rVV10": {"supercell_vectors_Å": [[-0.856, 0.0, 9.952], [7.307, -10.054, 0.024], [7.307, 10.054, 0.024]], "the_16_nearest_atoms_from_the_guest_by_charge_Å": {"0, not settled": [["Te", -2.66, 0.0, 1.36], ["Te", -1.06, 2.1, -1.9], ["Te", -1.06, -2.1, -1.9], ["Te", 1.0, 2.11, 1.92], ["Te", 1.0, -2.11, 1.92], ["Te", 2.6, -0.01, -1.55], ["As", 1.42, 2.1, -2.85], ["As", 1.41, -2.11, -2.86], ["As", -1.57, 2.02, 2.95], ["As", -1.57, -2.02, 2.96], ["As", -0.04, 4.16, 0.17], ["As", -0.05, -4.16, 0.17], ["As", -2.37, 0.0, -4.13], ["Te", -2.57, 4.03, 1.19], ["Te", -2.57, -4.04, 1.19], ["Te", 2.6, 3.99, -1.28]]}}}, "notes": {"on all the methods": ["Charges from +2 to −2 were calculated, in a supercell of 50 atoms whose images lie 10.0 Å apart. There, at one mean-value k-point, away from Γ, VASP relaxed 55 defect structures with PBEsol, and then, with r²SCAN+rVV10, the best at each charge that the defect held. A relaxation stops, often at its first step in the second functional, once it is predicted to gain under 4 meV more in the first or 8 meV in the second (16 after its first step), and that gain is counted. One that runs out of steps may have up to 50 meV left. The size correction (after Kumagai and Oba) uses a static permittivity of 21 to 140 by axis. Each of two sites of As had its own search through the charges. The numbers here are for the site As2, on which the defect costs least in PBEsol at a charge of 0.", "At a charge of +2, −1 and −2 at least one starting structure didn't settle, or moved atoms too far out for this cell, and is left out. The 4f electrons of Er are held in the core, so any band edge, level or trapping that they would bring is left out.", "The levels on the other site are only for information, and are from r²SCAN+rVV10's energies, counted from HSE06's valence-band top. On As1 it costs 0.18 eV more in mid-gap, and has no level in the gap.", "An electron that might trap itself beside it wasn't sought.", "Only the nearest neighbours are listed, so longer bonds may be left out.", "An element's sites are numbered in the order in which the structure lists them.", "Every value leaves out spin–orbit coupling, which in r²SCAN+rVV10 narrows the host's gap by 0.14 eV (26%).", "The host was relaxed with its symmetry kept. On a coarser k-mesh that both codes took, VASP's gap with the supercell's PAW files differs from our DFT code's in HSE06 by −0.042 eV (−5.5%), and in DD-RSH-CAM by −0.019 eV (−3.1%). The conduction-band bottom is set by our DFT code's gap, so depths below it from VASP's cells would change by as much against VASP's own.", "DD-RSH-CAM's share of exact exchange comes from the electronic permittivity in r²SCAN, and wasn't made self-consistent. Fitted to the screening in the random-phase approximation on r²SCAN's bands, its inverse range is 1.20 Å⁻¹.", "The search can miss a lower structure. In the quickest 59 settled defects of a random sample, twelve further random starting structures at each charge that they held lowered the least energy at some Fermi level by over 0.1 eV in 8, in r²SCAN's first supercell, and by up to 1.3 eV (26% of that gap). This record's search had no such random structures.", "These energies are the first supercell's alone, at one k-point. ", "To scale any error here, 0.1 eV is 13% of this crystal's gap in HSE06. The tests and other runs of ours that the methods' notes cite mostly used earlier builds of the programs."], "on r²SCAN+rVV10": ["The band edges are HSE06's, by our DFT code, 0.8 eV apart, with the top placed by VASP. Aligned by the mean electrostatic potential, HSE06's valence-band top lies 0.15 eV below r²SCAN+rVV10's, and its conduction-band bottom 0.09 eV above r²SCAN+rVV10's, whose gap is 0.52 eV with the supercell's settings. Unless it is said below, a deep level stays put while those edges move, so its depth changes by that edge's shift.", "The defect's levels aren't settled, since at a charge of +2, −1 and −2 a rearrangement reached the far half of the cell. Started from the same rearrangement, the perfect supercell gains nothing that matters in PBEsol, so the rearrangement is the defect's own, and reaches too far for this cell.", "The study goes on without counting those runs of the defect, so none of the numbers below is settled. That leaves no calculated state at a charge of +2 and −1, though one there may be stable. It may lie far lower, so any formation energy below may be far too high, and any charge beyond those that were calculated is a guess. The states that are counted give no level in the gap.", "Formation energy, not settled: −3.85 eV with the Fermi level in mid-gap (−3.85 eV at the valence-band top and −3.85 eV at the conduction-band bottom), with chemical potentials of zero.", "These further numbers aren't settled. A state at a charge of +2 isn't counted, since a rearrangement reached the far half of the cell. Another state at a charge of −2 isn't counted, since a rearrangement reached the far half of the cell, and some of the charge is in a band. If they are counted, then by r²SCAN+rVV10's own states, at +2, 0 and −2, (+2/0) lies 0.08 eV above the valence-band top, and the uncounted state at a charge of −2 misses being stable by 0.05 eV. A carrier in a wide orbital is counted from its band edge there, and moves with it from r²SCAN to HSE06. The energy of so spread an electron depends on the cell. At its one k-point, the perfect crystal's lowest empty level lies 0.09 eV above the conduction-band bottom.", "The formation energies count from the elements at 0 K, and not from a real growth, since a compound that limits that is held out so that predictions can be checked on it. So they don't tell how readily the defect forms, and may be below zero."], "on HSE06": ["The defect's levels aren't settled, since at a charge of +2, −1 and −2 a rearrangement reached the far half of the cell. Started from the same rearrangement, the perfect supercell gains nothing that matters in PBEsol, so the rearrangement is the defect's own, and reaches too far for this cell. The study goes on without counting those runs of the defect, so none of the numbers below is settled. That leaves no calculated state at a charge of +2 and −1, though one there may be stable. It may lie far lower, so any formation energy below may be far too high, and any charge beyond those that were calculated is a guess.", "Our DFT code then relaxed the perfect cell and four of the defect's structures in HSE06, on the same lattice but without dispersion forces. The perfect cell's atoms moved by up to 0.03 Å, which gained 0.08 eV, and the defect's structures were given the same moves beforehand. The valence-band top and the gap of 0.73 eV are HSE06's by our DFT code for the crystal's own cell, whose atoms were relaxed likewise, but on a k-mesh and with its symmetry kept. That narrowed the gap by 0.03 eV.", "At each structure's end our DFT code searched for a lower electronic state, with the net spin free. The atoms were held in that search, so it can miss a state that is lower only once they have moved. For the states that count it found none more than 0.03 eV lower.", "The states that are counted give no level in the gap.", "Counting from the valence-band top, the study from r²SCAN+rVV10's energies, in HSE06's gap of 0.76 eV on r²SCAN's structure, has no level in the gap.", "The defect's own relaxation in HSE06 gained 0.03 eV at 0 and 0.05 eV at −2.", "These further numbers aren't settled. States at a charge of +2 and −2 aren't counted, since a rearrangement reached the far half of the cell before the hybrid's own relaxation. If they are counted, then by HSE06's own states, at +2, 0 and −2, (+2/0) lies 0.11 eV above the valence-band top, and (0/−2) lies 0.00 eV below the conduction-band bottom. The energy of so spread an electron depends on the cell. At its one k-point, the perfect crystal's lowest empty level lies 0.16 eV above the conduction-band bottom, and the electron gains up to 0.09 eV by exchange with itself."], "on DD-RSH-CAM": ["The defect's levels aren't settled, since at a charge of +2, −1 and −2 a rearrangement reached the far half of the cell. Started from the same rearrangement, the perfect supercell gains nothing that matters in PBEsol, so the rearrangement is the defect's own, and reaches too far for this cell. The study goes on without counting those runs of the defect, so none of the numbers below is settled. That leaves no calculated state at a charge of +2 and −1, though one there may be stable. It may lie far lower, so any formation energy below may be far too high, and any charge beyond those that were calculated is a guess.", "Our DFT code then relaxed the perfect cell and four of the defect's structures in DD-RSH-CAM, on the same lattice but without dispersion forces. The perfect cell's atoms moved by up to 0.02 Å, which gained 0.01 eV, and the defect's structures were given the same moves beforehand. The valence-band top and the gap of 0.60 eV are DD-RSH-CAM's by our DFT code for the crystal's own cell, whose atoms were relaxed likewise, but on a k-mesh and with its symmetry kept. That hardly changed the gap. DD-RSH-CAM's share of exact exchange falls from 100% at short range to 3% at long range, which is the inverse of the crystal's electronic permittivity, and is half way between at 0.4 Å.", "At each structure's end our DFT code searched for a lower electronic state, with the net spin free. The atoms were held in that search, so it can miss a state that is lower only once they have moved. For the states that count it found none more than 0.03 eV lower.", "The states that are counted give no level in the gap.", "Counting from the valence-band top, the study from r²SCAN+rVV10's energies, in HSE06's gap of 0.8 eV, has no level in the gap.", "At a charge of 0, it has 6 Te at 3.00 to 3.05 Å, where As had 6 Te at 2.75 to 2.98 Å.", "The defect's own relaxation in DD-RSH-CAM gained 0.03 eV at 0 and 0.03 eV at −2.", "These further numbers aren't settled. A state at a charge of +2 isn't counted, since a rearrangement reached the far half of the cell before the hybrid's own relaxation. Another state at a charge of −2 isn't counted, since a rearrangement reached the far half of the cell before the hybrid's own relaxation, and some of the charge is in a band. If they are counted, then by DD-RSH-CAM's own states, at +2, 0 and −2, (+2/0) lies 0.00 eV above the valence-band top, and the uncounted state at a charge of −2 misses being stable by 0.06 eV. The energy of so spread an electron depends on the cell. At its one k-point, the perfect crystal's lowest empty level lies 0.14 eV above the conduction-band bottom, and the electron gains up to 0.06 eV by exchange with itself."]}, "run_times": ["HSE06 single point, with a search for lower states, in our DFT code (50 atoms): 418 s on 8 vCPUs (AMD EPYC).", "HSE06 relaxation, with a search for lower states, in our DFT code, 5 runs (50 atoms): 446 to 1,111 s each on 8 vCPUs (AMD EPYC, Intel Xeon).", "HSE06 band edges of the host in our DFT code, 2 runs (10 atoms): 55 to 109 s each on 16 vCPUs (AMD EPYC, Intel Xeon).", "HSE06 relaxation of the host's own cell in our DFT code (10 atoms): 131 s on 8 vCPUs (Intel Xeon).", "DD-RSH-CAM single point, with a search for lower states, in our DFT code (50 atoms): 951 s on 8 vCPUs (Intel Xeon).", "DD-RSH-CAM relaxation, with a search for lower states, in our DFT code, 5 runs (50 atoms): 337 to 1,090 s each on 8 vCPUs (AMD EPYC, Intel Xeon).", "DD-RSH-CAM band edges of the host in our DFT code, 2 runs (10 atoms): 39 to 65 s each on 16 vCPUs (AMD EPYC).", "DD-RSH-CAM relaxation of the host's own cell in our DFT code (10 atoms): 118 s on 8 vCPUs (Intel Xeon)."]}